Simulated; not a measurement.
{"formula": "Th2N2S", "space_group": "P-3m1", "property": "relaxed structure and formation energy", "method": {"name": "r²SCAN", "program": "our DFT code", "known_error": "On compounds other than oxides and halides in our tests, it missed measured formation enthalpies by 0.06 eV per atom and volumes by 1.6% on average. Its competing phases and elements may have used any of our builds. Put on one zero, their energies agreed within 0.13 meV per atom in nine of ten, but about one magnetic run in fifty ended in another state."}, "notes": ["A learned potential took the relaxation's first steps, and DFT finished it. No distortion of lower symmetry was looked for, except any that an order of spins or orbitals brings, so the crystal may be unstable against one.", "The values with spin–orbit coupling rest on a further run, with no atom moved. All the others leave it out. In our tests on ThN and ThTe, the coupling raised the formation energy by 0.01 eV per atom in our DFT code, but by 0.06 and 0.03 in VASP.", "The hull is built from a list of measured and predicted phases of these elements, in the same method. Most of those were relaxed by a learned potential and then loosely by DFT, which in a few left the potential's cell as it was.", "In our tests the cohesive energies of Th to Cm missed by up to 1 eV per atom.", "The formation energy is relative to fcc Th, N₂ molecules and orthorhombic S₈.", "Thorium has no stable isotope, so this crystal is radioactive.", "The gap in r²SCAN is typically 20 to 30% too narrow, by our tests."], "values": {"formation_energy_eV_per_atom": -2.272, "energy_above_hull_meV_per_atom": 0, "cohesive_energy_eV_per_atom": 7.16, "band_gap_eV": 1.73, "gap_is_direct": false, "least_direct_gap_eV": 2.03, "density_g_per_cm3": 8.96, "volume_Å3_per_atom": 19.44, "magnetic_order": "none", "formation_energy_with_spin_orbit_eV_per_atom": -2.271, "band_gap_with_spin_orbit_eV": 1.68, "least_direct_gap_with_spin_orbit_eV": 1.99, "dimensions_of_bonding": 3, "is_polar": false, "nearest_neighbours_Å": {"Th–N": 2.38, "Th–S": 3.07}, "neighbours": {"Th": "4 N (1 at 2.38 and 3 at 2.39 Å) and 3 S at 3.07 Å", "N": "4 Th (1 at 2.38 and 3 at 2.39 Å)", "S": "6 Th at 3.07 Å"}, "shortest_distances_of_other_pairs_Å": {"Th–Th": 3.74}, "lowest_mixture_of_other_formulas": [{"formula": "Th3N4", "space_group": "R-3m", "share_of_atoms": 0.7, "formation_energy_eV_per_atom": -1.84, "structure_is_from": "the Materials Project"}, {"formula": "ThS2", "space_group": "Fm-3m", "share_of_atoms": 0.3, "formation_energy_eV_per_atom": -2.315, "structure_is_from": "Alexandria"}], "energy_above_that_mixture_meV_per_atom": -290}, "measured": ["Measured: density 9.04 g/cm³ (Ce2O2S type, X-ray density, X-ray diffraction)."], "structure": {"cell": {"a": 4.017, "c": 6.953}, "sites": [["Th", "2d", "1/3", "2/3", 0.2887], ["N", "2d", "1/3", "2/3", 0.6304], ["S", "1a", 0, 0, 0]], "relaxed_in": "r²SCAN", "before_relaxation": {"source": "a calculated one from the Materials Project", "space_group": "P-3m1", "cell": {"a": 4.018, "c": 6.953}, "sites": [["Th", "2d", "1/3", "2/3", 0.2884], ["N", "2d", "1/3", "2/3", 0.6308], ["S", "1a", 0, 0, 0]]}}, "notes_on_the_results": {"notes": ["Through its 4 N and 3 S, Th shares edges with 12 Th, and corners with 3 Th.", "The ThS₂ in the mixture lies 13 meV per atom below a measured form, which is in space group Pnma (COD 7222862).", "Learned potentials relaxed some other structures of this formula and put them higher, and DFT didn't calculate them. The nearest is in space group I4/mmm, and is estimated to lie about 135 meV per atom higher.", "The relaxed crystal is itself among the listed phases, one from the Materials Project, and the Materials Project or the COD lists a sample in its space group.", "No moments survive from a start with parallel spins.", "The band gap is indirect, from K to Γ. The least direct gap lies at K."]}, "run_times": {"relaxation_and_ground_state": ["Our DFT code, r²SCAN single point, 3 runs (5 atoms): from 4 s (450 k-points) to 8 s (144 k-points, spin-polarised) on 4 vCPUs (AMD EPYC), summing to 16 s.", "Our DFT code, r²SCAN relaxation (5 atoms, 144 k-points, 6 steps): 16 s on 4 vCPUs (Intel Xeon Platinum 8259CL).", "Our DFT code, r²SCAN single point with band energies, 3 runs (5 atoms, 144 k-points): from 4 s (bands at 17 k-points) to 6 s (bands at 83 k-points) on 4 vCPUs (AMD EPYC), summing to 15 s.", "Our DFT code, r²SCAN+SOC single point with band energies (5 atoms, 75 k-points, bands at 10 k-points): 8 s on 4 vCPUs (AMD EPYC).", "Together these used 3.7 vCPU-minutes."]}}